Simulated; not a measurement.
{"molecule": "ZrCl2(OMe)", "what": "How dichloro(methoxo)zirconium ionises, takes up an electron and breaks into ions, in the gas", "formula": "CH3Cl2OZr", "ligands": {"OMe": "methoxo"}, "about": "Each species is calculated as one molecule in vacuum, in its lowest form found. Molecules are chosen to fill series, and some have never been made.", "series": ["The ions of MCl2(OMe), in the gas", "The ions of ZrCl2X, in the gas", "The ions of ZrClₙ(OMe), in the gas", "The ions of ZrCl₃₋ₙ(OMe)ₙ, in the gas", "The ions of ZrCl2(OMe)ₙ, in the gas", "Ions by the loss of Cl from MCl2(OMe), in the gas", "Ions by the loss of Cl from ZrCl2X, in the gas", "Ions by the loss of Cl from ZrClₙ(OMe), in the gas", "Ions by the loss of Cl from ZrCl₃₋ₙ(OMe)ₙ, in the gas", "Ions by the loss of Cl from ZrCl2(OMe)ₙ, in the gas", "Ions by the loss of OMe from MCl2(OMe), in the gas", "Ions by the loss of X from ZrCl2X, in the gas", "Ions by the loss of OMe from ZrClₙ(OMe), in the gas", "Ions by the loss of OMe from ZrCl₃₋ₙ(OMe)ₙ, in the gas"], "method": {"program": "PySCF 2.15.1, with density fitting. Our own code converges most of its orbitals, by direct minimisation, moves the atoms, and does some of its sums in a faster order.", "structures": "Relaxed in ωB97X-D3(BJ) and def2-TZVP (def2-SVP on C and H past 12 atoms), with core potentials beyond Kr, and with diffuse s and p functions for an anion. Differences of its forces gave the harmonic vibrations. Hirshfeld's charges and spins rest on spherical, spin-restricted Hartree–Fock atoms in their ground configurations, with fractional fillings.", "search": "A neutral's shapes, conformers and spins were searched with the learned potential OrbMol-v2, and then with DFT. Each ion was relaxed in its likely spins, first in def2-SVP, from the neutral's structure, from forms that the potential proposed and, with up to 8 atoms, from stretched and bent ones. It's the lowest form that any start reached, even if its bonds changed. Other isomers weren't searched for, and may lie lower.", "energies": "Differences of single points on those structures, with all electrons and scalar relativity (X2C), in x2c-TZVPPall with diffuse s, p and d functions (on H, x2c-TZVPall with a diffuse s). Each electronic state is the lowest found in ωB97X-D3(BJ), and the other methods start from it. Open shells are unrestricted, and so is a singlet where that was found to lower it. The main method is ωB97M-V, whose VV10 term is added after convergence, and B2GP-PLYP is a double hybrid. Each species has the spin that is lowest in ωB97M-V, unless all three other functionals put another lower. PBE0, and r²SCAN more so, tend to spread a hole or an extra electron too widely, which makes such ions too stable. An anion counts only if it holds its electron, in ωB97M-V and at its own structure, since the energy of one that doesn't depends on the basis.", "CCSD(T)": "On BHandHLYP's determinant of the same state, in x2c-QZVPPall with diffuse s to f functions (on H, x2c-TZVPPall with diffuse s and p). The empty orbitals are cut to the natural ones with fillings over about 10⁻⁴, and MP2 adds the rest. The valence is correlated, with the outer core of groups 1 to 12 and the filled d shell of groups 13 and 14. It isn't extrapolated to a complete basis.", "shared_terms": "Every method's value includes the same spin–orbit shift, from two-component X2C with Boettger's screening, in a split-valence basis, with 30% exact and 70% non-collinear Slater exchange, whose spin part is scaled where a transition metal's spin would otherwise change. In tests that scaling itself lowered a state by up to 0.14 eV (2% of an ionisation energy), and which states had it isn't recorded. The shift can also miss much of a degenerate level's lowering, which matters most in small radicals of heavy metals. Adiabatic values and thresholds are for 0 K, with the same unscaled zero-point energies. Vertical ones have none. An affinity is positive where the anion lies below the neutral.", "neutrals_whose_search_was_refined_in_PBE0-D3(BJ)_in_dft": ["ZrCl2(OMe)", "ZrCl2", "OCH3"]}, "checks_against_measurements": ["On 24 measured vertical ionisation energies of transition metals' compounds (d⁰ and d¹⁰ halides and oxides, metallocenes and two carbonyls), ωB97M-V is off by a mean of 0.22 eV (2.3%), which passes the limit of 5% that was set beforehand, as do its trends. It had no case like this one, so this counts as unchecked.", "On 23 measured adiabatic ionisation energies of transition metals' compounds (small oxides, carbonyls, Cp compounds and three monofluorides), ωB97M-V is off by a mean of 0.22 eV (2.9%), which passes the limit of 5% that was set beforehand, as do its trends. It had no case like this one, so this counts as unchecked.", "On 36 measured adiabatic electron affinities of transition metals' compounds (mostly oxides and carbonyls, with only two halides), ωB97M-V is off by a mean of 0.20 eV (9.8%), which passes the limit of 12% that was set beforehand, as do its trends. It had no case like this one, so this counts as unchecked.", "On 14 measured vertical detachment energies (two thirds of them of metal halides' closed-shell anions), ωB97M-V is off by a mean of 0.13 eV (2.7%), but that is too few to judge. It gave no value for 1 more. Its mean signed error is -2.0%, and its largest is 0.22 eV. Its differences between related molecules are 17% off, and 5 of the 5 that are clearly not zero have the right sign. The other methods' mean errors are PBE0-D3(BJ) 11.1% on 14, r²SCAN-D4 15.0% on 14, B2GP-PLYP-D3(BJ) 5.4% on 14, CCSD(T) 1.2% on 14.", "On 16 measured thresholds of dissociative ionisation (of halomethanes, three hydrides and three carbonyls), ωB97M-V is off by a mean of 0.25 eV (2.1%), which passes the limit of 3% that was set beforehand, as do its trends. It had no case like this one, so this counts as unchecked.", "Vertical affinities and the other thresholds have no check of their own."], "check_of_the_search": "120 of these molecules, of up to 25 atoms, were drawn at random and calculated again from other starts, with twice the search. Of 63 main-group ones, 59 kept their ionisation energies and adiabatic affinity within 0.05 eV (about 0.5% of an ionisation energy), and in 1 a value changed by over 0.2 eV or only one search found the ion. Of 57 with a transition metal, 54 kept their ionisation energies and adiabatic affinity within 0.05 eV (about 0.5% of an ionisation energy), and in none a value changed by over 0.2 eV or only one search found the ion.", "check_in_a_second_code": "Psi4 1.11 repeated ωB97M-V's single points for 56 small molecules drawn at random, from its own first guess and with no search for the electronic state. Of 99 adiabatic ionisation energies and affinities, 88 agree within 0.02 eV (about 0.2% of an ionisation energy, or 1% of an affinity), and 9 differ by over 0.1 eV. In 8 of those Psi4's total energies are the higher, as they would be if it stopped in a higher state. The median difference is 0.3 meV. ", "doubts": ["Some of these results are doubtful; see the notes after them."], "ionisation": {"vertical_ionisation_energy": {"eV": {"ωB97M-V": 7.38, "PBE0-D3(BJ)": 7.37, "r²SCAN-D4": 7.32, "B2GP-PLYP-D3(BJ)": 7.32, "CCSD(T)": 7.37}, "agreement": "They agree on its sign, and span 0.06 eV (1% of ωB97M-V's).", "of_which_eV": {"spin–orbit": 0.0}}, "adiabatic_ionisation_energy": {"eV": {"ωB97M-V": 7.17, "PBE0-D3(BJ)": 7.11, "r²SCAN-D4": 7.08, "B2GP-PLYP-D3(BJ)": 7.1, "CCSD(T)": 7.16}, "agreement": "They agree on its sign, and span 0.09 eV (1% of ωB97M-V's).", "of_which_eV": {"zero-point": 0.03, "spin–orbit": 0.0}}, "the_ion's_relaxation_from_the_neutral's_structure_in_ωB97M-V_eV": -0.24, "the_orbital_that_is_emptied_in_ωB97M-V": {"percent_on": {"Zr 4d": 68, "Zr 5s": 27, "beyond the free atoms' filled and partly filled shells": 4}, "rms_radius_Å": 1.6, "without_that_electron_it_is_a": "singlet"}}, "attachment": {"vertical_electron_affinity": {"eV": {"ωB97M-V": 0.85, "PBE0-D3(BJ)": 0.73, "r²SCAN-D4": 0.66, "B2GP-PLYP-D3(BJ)": 0.85, "CCSD(T)": 0.95}, "agreement": "They agree on its sign, and span 0.29 eV (34% of ωB97M-V's).", "of_which_eV": {"spin–orbit": 0.0}}, "adiabatic_electron_affinity": {"eV": {"ωB97M-V": 0.95, "PBE0-D3(BJ)": 0.8, "r²SCAN-D4": 0.79, "B2GP-PLYP-D3(BJ)": 0.91, "CCSD(T)": 1.02}, "agreement": "They agree on its sign, and span 0.23 eV (24% of ωB97M-V's).", "of_which_eV": {"zero-point": 0.03, "spin–orbit": 0.0}}, "anion's_vertical_detachment_energy": {"eV": {"ωB97M-V": 0.99, "PBE0-D3(BJ)": 0.85, "r²SCAN-D4": 0.83, "B2GP-PLYP-D3(BJ)": 0.96, "CCSD(T)": 1.07}, "agreement": "They agree on its sign, and span 0.24 eV (24% of ωB97M-V's).", "of_which_eV": {"spin–orbit": 0.0}}, "the_ion's_relaxation_from_the_neutral's_structure_in_ωB97M-V_eV": -0.07, "the_extra_electron's_orbital_in_the_relaxed_anion_in_ωB97M-V": {"percent_on": {"Zr 4d": 58, "Zr 5s": 38}, "rms_radius_Å": 2.0, "without_that_electron_it_is_a": "doublet"}}, "breaking": {"a_threshold_is": "The least energy that an electron has to bring, for two parts at rest in their lowest forms. An ion can appear later than that, since no barrier or rate of breaking is calculated, and attachment happens only at the molecule's resonances, which aren't calculated either. A negative threshold means that the step gives out energy. To break a bond into neutrals or an ion pair, an electron usually has to excite the molecule first, which can take several eV more than the energy given. Only the breaks that are listed were calculated, and another, such as one within a ligand or the loss of H2 or HX, may need less.", "breaks": [{"parts": [{"species": "ZrCl(OMe)", "name": "chloro(methoxo)zirconium", "spins": {"ZrCl(OMe)": "triplet", "ZrCl(OMe)⁺": "doublet", "ZrCl(OMe)⁻": "doublet"}, "in_ωB97M-V_eV": {"adiabatic ionisation energy": 6.4, "adiabatic electron affinity": 1.12}}, {"species": "Cl", "name": "chlorine atom", "spins": {"Cl": "doublet", "Cl⁺": "triplet", "Cl⁻": "singlet"}, "in_ωB97M-V_eV": {"adiabatic ionisation energy": 12.99, "adiabatic electron affinity": 3.59}}], "thresholds": [{"bond dissociation energy at 0 K": "ZrCl2(OMe) → ZrCl(OMe) + Cl", "eV": {"ωB97M-V": 5.42, "PBE0-D3(BJ)": 5.32, "r²SCAN-D4": 5.39, "B2GP-PLYP-D3(BJ)": 5.41, "CCSD(T)": 5.41}, "agreement": "They agree on its sign, and span 0.10 eV (2% of ωB97M-V's).", "of_which_eV": {"zero-point": -0.04, "spin–orbit": -0.05}}, {"dissociative ionisation": "e⁻ + ZrCl2(OMe) → ZrCl(OMe)⁺ + Cl + 2 e⁻", "eV": {"ωB97M-V": 11.82, "PBE0-D3(BJ)": 11.76, "r²SCAN-D4": 11.8, "B2GP-PLYP-D3(BJ)": 11.82, "CCSD(T)": 11.86}, "agreement": "They agree on its sign, and span 0.10 eV (1% of ωB97M-V's).", "of_which_eV": {"zero-point": -0.02, "spin–orbit": -0.04}, "dissociation_energy_of_ZrCl2(OMe)⁺_into_these_in_ωB97M-V_eV": 4.65}, {"dissociative ionisation": "e⁻ + ZrCl2(OMe) → ZrCl(OMe) + Cl⁺ + 2 e⁻", "eV": {"ωB97M-V": 18.4, "PBE0-D3(BJ)": 18.29, "r²SCAN-D4": 18.41, "B2GP-PLYP-D3(BJ)": 18.3, "CCSD(T)": 18.31}, "agreement": "They agree on its sign, and span 0.12 eV (1% of ωB97M-V's).", "of_which_eV": {"zero-point": -0.04, "spin–orbit": -0.02}, "dissociation_energy_of_ZrCl2(OMe)⁺_into_these_in_ωB97M-V_eV": 11.24}, {"dissociative attachment": "e⁻ + ZrCl2(OMe) → ZrCl(OMe)⁻ + Cl", "eV": {"ωB97M-V": 4.29, "PBE0-D3(BJ)": 4.44, "r²SCAN-D4": 4.61, "B2GP-PLYP-D3(BJ)": 4.36, "CCSD(T)": 4.23}, "agreement": "They agree on its sign, and span 0.38 eV (9% of ωB97M-V's).", "of_which_eV": {"zero-point": -0.06, "spin–orbit": -0.07}, "dissociation_energy_of_ZrCl2(OMe)⁻_into_these_in_ωB97M-V_eV": 5.24}, {"dissociative attachment": "e⁻ + ZrCl2(OMe) → ZrCl(OMe) + Cl⁻", "eV": {"ωB97M-V": 1.83, "PBE0-D3(BJ)": 1.8, "r²SCAN-D4": 1.82, "B2GP-PLYP-D3(BJ)": 1.9, "CCSD(T)": 1.88}, "agreement": "They agree on its sign, and span 0.10 eV (5% of ωB97M-V's).", "of_which_eV": {"zero-point": -0.04, "spin–orbit": -0.01}, "dissociation_energy_of_ZrCl2(OMe)⁻_into_these_in_ωB97M-V_eV": 2.78}, {"ion pair": "e⁻ + ZrCl2(OMe) → ZrCl(OMe)⁺ + Cl⁻ + e⁻", "eV": {"ωB97M-V": 8.23, "PBE0-D3(BJ)": 8.24, "r²SCAN-D4": 8.23, "B2GP-PLYP-D3(BJ)": 8.31, "CCSD(T)": 8.34}, "agreement": "They agree on its sign, and span 0.11 eV (1% of ωB97M-V's).", "of_which_eV": {"zero-point": -0.02, "spin–orbit": 0.0}}]}, {"parts": [{"species": "ZrCl2", "name": "zirconium dichloride", "spins": {"ZrCl2": "triplet", "ZrCl2⁺": "doublet", "ZrCl2⁻": "doublet"}, "in_ωB97M-V_eV": {"adiabatic ionisation energy": 7.2, "adiabatic electron affinity": 1.56}}, {"species": "OCH3", "name": "methoxy radical", "spins": {"OCH3": "doublet", "OCH3⁺": "singlet", "OCH3⁻": "singlet"}, "in_ωB97M-V_eV": {"adiabatic ionisation energy, to OCH3⁺ (rearranged)": 7.17, "adiabatic electron affinity": 1.46}, "notes": ["OCH3⁺ has 1 stretched or broken C–H bond (1.89 Å) and 1 new O–H contact at a bonding distance (0.98 Å).", "In the search's def2-SVP, the lowest form with the neutral's bonds is a triplet 3.5 eV higher, which may not be a minimum."]}], "thresholds": [{"bond dissociation energy at 0 K": "ZrCl2(OMe) → ZrCl2 + OCH3", "eV": {"ωB97M-V": 5.23, "PBE0-D3(BJ)": 5.08, "r²SCAN-D4": 5.09, "B2GP-PLYP-D3(BJ)": 5.36, "CCSD(T)": 5.41}, "agreement": "They agree on its sign, and span 0.33 eV (6% of ωB97M-V's).", "of_which_eV": {"zero-point": -0.14, "spin–orbit": -0.01}}, {"dissociative ionisation": "e⁻ + ZrCl2(OMe) → ZrCl2⁺ + OCH3 + 2 e⁻", "eV": {"ωB97M-V": 12.43, "PBE0-D3(BJ)": 12.3, "r²SCAN-D4": 12.29, "B2GP-PLYP-D3(BJ)": 12.59, "CCSD(T)": 12.67}, "agreement": "They agree on its sign, and span 0.38 eV (3% of ωB97M-V's).", "of_which_eV": {"zero-point": -0.13, "spin–orbit": 0.0}, "dissociation_energy_of_ZrCl2(OMe)⁺_into_these_in_ωB97M-V_eV": 5.27}, {"dissociative ionisation": "e⁻ + ZrCl2(OMe) → ZrCl2 + OCH3⁺ (rearranged) + 2 e⁻", "eV": {"ωB97M-V": 12.41, "PBE0-D3(BJ)": 12.44, "r²SCAN-D4": 12.53, "B2GP-PLYP-D3(BJ)": 12.53, "CCSD(T)": 12.55}, "agreement": "They agree on its sign, and span 0.14 eV (1% of ωB97M-V's).", "of_which_eV": {"zero-point": -0.03, "spin–orbit": -0.01}, "dissociation_energy_of_ZrCl2(OMe)⁺_into_these_in_ωB97M-V_eV": 5.24}, {"dissociative attachment": "e⁻ + ZrCl2(OMe) → ZrCl2⁻ + OCH3", "eV": {"ωB97M-V": 3.68, "PBE0-D3(BJ)": 3.81, "r²SCAN-D4": 3.76, "B2GP-PLYP-D3(BJ)": 3.89, "CCSD(T)": 3.82}, "agreement": "They agree on its sign, and span 0.21 eV (6% of ωB97M-V's).", "of_which_eV": {"zero-point": -0.15, "spin–orbit": -0.03}, "dissociation_energy_of_ZrCl2(OMe)⁻_into_these_in_ωB97M-V_eV": 4.62}, {"dissociative attachment": "e⁻ + ZrCl2(OMe) → ZrCl2 + OCH3⁻", "eV": {"ωB97M-V": 3.77, "PBE0-D3(BJ)": 3.7, "r²SCAN-D4": 3.7, "B2GP-PLYP-D3(BJ)": 3.86, "CCSD(T)": 3.87}, "agreement": "They agree on its sign, and span 0.17 eV (5% of ωB97M-V's).", "of_which_eV": {"zero-point": -0.17, "spin–orbit": -0.01}, "dissociation_energy_of_ZrCl2(OMe)⁻_into_these_in_ωB97M-V_eV": 4.72}, {"ion pair": "e⁻ + ZrCl2(OMe) → ZrCl2⁻ + OCH3⁺ (rearranged) + e⁻", "eV": {"ωB97M-V": 10.85, "PBE0-D3(BJ)": 11.17, "r²SCAN-D4": 11.2, "B2GP-PLYP-D3(BJ)": 11.06, "CCSD(T)": 10.97}, "agreement": "They agree on its sign, and span 0.35 eV (3% of ωB97M-V's).", "of_which_eV": {"zero-point": -0.04, "spin–orbit": -0.03}}]}], "notes": ["In ωB97M-V the lowest dissociative ionisation here is e⁻ + ZrCl2(OMe) → ZrCl(OMe)⁺ + Cl + 2 e⁻, at 11.82 eV. It's the lowest in the other methods too.", "In ωB97M-V the lowest dissociative attachment here is e⁻ + ZrCl2(OMe) → ZrCl(OMe) + Cl⁻, at 1.83 eV. It's the lowest in the other methods too."]}, "structures": [{"species": "ZrCl2(OMe)", "spin": "doublet", "⟨S²⟩_in_ωB97M-V": 0.75, "in_ωB97X-D3(BJ)": {"parts": [{"part": "Zr", "count": 1, "Hirshfeld_charge_e": 0.62, "Hirshfeld_spin": 0.96}, {"part": "Cl", "count": 2, "distances_Å": {"Zr–Cl": 2.359}, "Hirshfeld_charge_e": -0.23, "Hirshfeld_spin": 0.01}, {"part": "OMe", "count": 1, "distances_Å": {"Zr–O": 1.887}, "Hirshfeld_charge_e": -0.15, "Hirshfeld_spin": 0.01}], "angles_degrees": {"Cl–Zr–Cl": [123], "Cl–Zr–O": [118]}, "zero_point_energy_eV": 1.194, "harmonic_wavenumbers_cm⁻¹": "7i 56 63 87 167 168 366 421 539 1185 1186 1212 1487 1503 1504 3051 3131 3132", "atoms_Å": "Zr 0.000 0.000 0.000; Cl -1.422 -1.828 0.448; Cl -0.766 2.221 -0.203; C 3.226 -0.570 -0.342; O 1.848 -0.327 -0.202; H 3.792 0.303 -0.008; H 3.459 -0.769 -1.391; H 3.513 -1.437 0.259"}}, {"species": "ZrCl2(OMe)⁺", "spin": "singlet", "starts_relaxed": {"by the learned potential": 26, "by DFT": 7}, "in_ωB97X-D3(BJ)": {"parts": [{"part": "Zr", "count": 1, "Hirshfeld_charge_e": 1.11}, {"part": "Cl", "count": 2, "distances_Å": {"Zr–Cl": 2.276}, "Hirshfeld_charge_e": -0.07}, {"part": "OMe", "count": 1, "distances_Å": {"Zr–O": 1.825}, "Hirshfeld_charge_e": 0.03}], "angles_degrees": {"Cl–Zr–Cl": [112], "Cl–Zr–O": [109, 110]}, "zero_point_energy_eV": 1.222, "harmonic_wavenumbers_cm⁻¹": "68 72 76 106 217 223 449 480 582 1151 1173 1174 1484 1490 1492 3091 3195 3196", "atoms_Å": "Zr 0.000 0.000 0.000; Cl -1.526 -1.638 -0.407; Cl -0.315 1.813 -1.339; C 2.938 -1.201 -0.700; O 1.686 -0.652 -0.251; H 3.663 -1.080 0.104; H 3.252 -0.650 -1.586; H 2.787 -2.255 -0.929"}}, {"species": "ZrCl2(OMe)⁻", "spin": "singlet", "spins_relaxed": ["singlet", "triplet"], "electronic_energies_of_other_low_spins_over_this_one_eV": {"triplet": {"ωB97M-V": 0.27, "PBE0-D3(BJ)": 0.09, "r²SCAN-D4": 0.11, "B2GP-PLYP-D3(BJ)": 0.32}}, "starts_relaxed": {"by the learned potential": 44, "by DFT": 14}, "in_ωB97X-D3(BJ)": {"parts": [{"part": "Zr", "count": 1, "Hirshfeld_charge_e": 0.02}, {"part": "Cl", "count": 2, "distances_Å": {"Zr–Cl": 2.414}, "Hirshfeld_charge_e": -0.36}, {"part": "OMe", "count": 1, "distances_Å": {"Zr–O": 1.924}, "Hirshfeld_charge_e": -0.3}], "angles_degrees": {"Cl–Zr–Cl": [126], "Cl–Zr–O": [117]}, "zero_point_energy_eV": 1.168, "harmonic_wavenumbers_cm⁻¹": "29 53 64 72 129 139 313 359 489 1185 1187 1239 1480 1501 1501 2994 3050 3051", "atoms_Å": "Zr 0.000 0.000 0.000; Cl -1.401 -1.941 0.313; Cl -0.762 2.225 -0.543; C 3.263 -0.438 0.325; O 1.898 -0.253 0.189; H 3.743 0.466 0.725; H 3.722 -0.668 -0.646; H 3.479 -1.268 1.011"}}], "notes_on_the_results": {"doubts": ["The singlet of ZrCl(OMe) lies too close to its triplet to be sure of its spin."]}, "run_times": ["ωB97X-D3(BJ) relaxations of a neutral species, with its vibrations, and its single points in four functionals and with spin–orbit coupling, and its ions at that structure, its Hartree–Fock orbitals and its dipole in small fields, in PySCF (8 atoms): 695 s on 8 vCPUs (AMD EPYC).", "CCSD(T) in a quadruple-zeta basis, in PySCF, 6 runs (8 atoms): 222 to 2,303 s each on 16 vCPUs (AMD EPYC, Intel Xeon).", "search over the ions' shapes, conformers and spins, with the learned potential OrbMol-v2, 4 runs (3 to 8 atoms): 17 to 43 s each on 4 vCPUs (AMD EPYC, Intel Xeon).", "ωB97X-D3(BJ) relaxations of a cation, with its vibrations, and its single points in four functionals and with spin–orbit coupling, in PySCF (8 atoms): 772 s on 8 vCPUs (AMD EPYC).", "ωB97X-D3(BJ) relaxations of an anion, with its vibrations, and its single points in four functionals and with spin–orbit coupling, in PySCF (8 atoms): 1,114 s on 8 vCPUs (AMD EPYC).", "search over shapes, conformers and spins, with the learned potential OrbMol-v2 (7 atoms): 40 s on 4 vCPUs (AMD EPYC).", "ωB97X-D3(BJ) relaxations of a neutral species, with its vibrations, and its single points in four functionals and with spin–orbit coupling, and its ions at that structure, its Hartree–Fock orbitals and its dipole in small fields, in PySCF, 4 runs (1 to 7 atoms): 20 to 1,558 s each on 4 vCPUs (AMD EPYC).", "CCSD(T) in a quadruple-zeta basis, in PySCF, 9 runs (3 to 7 atoms): 173 to 1,319 s each on 8 vCPUs (AMD EPYC, Intel Xeon).", "ωB97X-D3(BJ) relaxations of a cation, with its vibrations, and its single points in four functionals and with spin–orbit coupling, in PySCF, 4 runs (1 to 7 atoms): 14 to 765 s each on 4 vCPUs (AMD EPYC).", "ωB97X-D3(BJ) relaxations of an anion, with its vibrations, and its single points in four functionals and with spin–orbit coupling, in PySCF, 4 runs (1 to 7 atoms): 13 to 973 s each on 4 vCPUs (AMD EPYC).", "CCSD(T) in a quadruple-zeta basis, in PySCF, 6 runs (1 to 5 atoms): 6 to 30 s each on 4 vCPUs (AMD EPYC)."]}